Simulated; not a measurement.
{"formula": "Cs4Ac3BiS8", "space_group": "R-3m", "property": "orbital make-up of the electronic states", "method": {"name": "r²SCAN+rVV10, with Löwdin's projections of the states", "program": "our DFT code", "known_error": "In our tests on 61 crystals, our DFT code and VASP agreed within 0.05 eV on a centre and 1 point on a share nine times in ten, but another choice of orbitals often changes a share by 10 to 60% of itself, and typically moves a centre by 0.1 eV, or by 0.3 for an early metal's d and 0.7 for a metal's p."}, "notes": ["Our DFT code projects the states on free atoms' orbitals, made orthogonal by Löwdin's method, and our own script averages over energy, so counts and shares are approximate.", "A shell's centre is the mean energy of the middle 80% of its filled states, over all its element's atoms, and its marks are the means around their 10% and 90% points. Its count includes its share of the bonds, so a formally empty shell has one too.", "Energies are from the valence-band top, and states are counted down to −12 eV, or −17 for Cs 5p, Bi 6s, Bi 6p, Ac 6d and S 3p. A shell may have gaps between its marks, so its centre is a mean and needn't be a level. Weight in a distant band can pull a mark far out, and the centre too.", "The shares of the highest filled and the lowest empty state are means over any states that are degenerate with them. Those within 0.3 eV can differ, since a flatter band nearby can outweigh that state.", "The rest of the states lies in shells that aren't named, such as most elements' outer s, or in no orbital, as between the atoms. Most metals' empty p shells aren't projected on, so their neighbours' counts and shares take in part of that weight.", "The empty d shell of Cs isn't projected on, so the other atoms' shares take in part of that weight.", "The d shell of Ac is wide enough to take in part of the neighbours' states, so its weight in the filled states can be too high.", "The f shell of Ac is empty in the free atom, so its count is mixed in from other states, and its weight in the filled states depends much on the projection.", "These states are calculated without spin–orbit coupling, which would split Bi 6p and Cs 5p.", "The remaining notes are on the crystal's structure and ground state.", "Without spin–orbit coupling, the gap in r²SCAN+rVV10 of a compound of Pb, Bi or Po can be far wider than the real one, as it is in PbTe and Bi₂Te₃.", "With spin–orbit coupling a gap in r²SCAN+rVV10 is usually too narrow, so it needn't be nearer the real one than the gap without."], "structure": {"cell": {"a": 8.758, "c": 24.181}, "sites": [["Cs", "3a", 0, 0, 0], ["Cs", "9e", 0.5, 0, 0], ["Bi", "3b", 0, 0, 0.5], ["Ac", "9d", 0.5, 0, 0.5], ["S", "6c", 0, 0, 0.2323], ["S", "18h", 0.1616, 0.8384, 0.5644]], "relaxed_in": "r²SCAN+rVV10", "starting_structure": "a calculated one from the Alexandria database"}, "values": {"filled_shells": {"Cs 5p": {"electrons_per_atom": 5.9, "centre_eV": -7.65, "lower_mark_eV": -8.1, "upper_mark_eV": -7.4}, "Bi 6s": {"electrons_per_atom": 2.0, "centre_eV": -9.27, "lower_mark_eV": -11.8, "upper_mark_eV": -2.7}, "Bi 6p": {"electrons_per_atom": 2.1, "centre_eV": null, "lower_mark_eV": null, "upper_mark_eV": -2.1}, "Ac 6d": {"electrons_per_atom": 1.7, "centre_eV": null, "lower_mark_eV": null, "upper_mark_eV": -0.6}, "Ac 5f": {"electrons_per_atom": 0.5, "centre_eV": -2.19, "lower_mark_eV": -10.4, "upper_mark_eV": -0.3}, "S 3p": {"electrons_per_atom": 4.9, "centre_eV": -0.99, "lower_mark_eV": -2.4, "upper_mark_eV": -0.3}}, "shares_within_0.3_eV_of_the_valence_band_top_percent": {"S 3p": 84, "Ac 5f": 5, "Bi 6s": 4, "Ac 6d": 3, "the rest": 4}, "shares_within_0.3_eV_of_the_conduction_band_bottom_percent": {"Ac 6d": 52, "S 3p": 6, "Bi 6p": 6, "Ac 5f": 2, "the rest": 34}, "shares_of_the_highest_filled_state_percent": {"S 3p": 75, "Bi 6s": 12, "Ac 6d": 6, "Ac 5f": 4, "the rest": 2}, "shares_of_the_lowest_empty_state_percent": {"Ac 6d": 61, "S 3p": 4, "the rest": 35}}, "ground_state": {"method": "r²SCAN+rVV10", "program": "our DFT code", "energy_above_hull_meV_per_atom": 7, "magnetic_order": "none"}, "notes_on_the_results": {"notes": ["Part of Bi 6p lies far down, among the s bands, which pull its lower mark down to −9.6 eV, and can pull its centre too, which comes out at −3.05 eV, so neither is given as a value.", "Part of Ac 6d lies far down, among the s bands, which pull its lower mark down to −11.1 eV, and can pull its centre too, which comes out at −3.07 eV, so neither is given as a value.", "The highest energy at which Cs 5p holds most of the states is −7.29 eV, and the next band begins 4.55 eV above that."]}, "run_times": {"this_property": ["Our DFT code, r²SCAN+rVV10 single point with density of states (16 atoms, 4×4×4 k-mesh, 8×8×8 k-mesh for the density of states): 1.8 min on 16 vCPUs (Intel Xeon)."]}}